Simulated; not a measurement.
{"material": "A free film of monoclinic (P2₁/c) ZrO2 with (111) faces, 3 layers of cations thick, at its crystal's own lattice, with 4 × (O replaced by 2 F) on each face of the cell", "series": ["A free film of monoclinic (P2₁/c) ZrO2 with (111) faces, 3 layers of cations thick, at its crystal's own lattice, with both faces ended alike. What changes is the ending.", "A free film of monoclinic (P2₁/c) ZrO2 with (111) faces, at its crystal's own lattice, with 4 × (O replaced by 2 F) on each face of the cell. What changes is the thickness.", "A free film of a compound in the phase monoclinic (P2₁/c) with (111) faces, 3 layers of cations thick, at its crystal's own lattice, with 4 × (O replaced by 2 F) on each face of the cell. What changes is the compound.", "A free film of ZrO2 with faces that come from the fluorite cube's {111}, 3 layers of cations thick, at its crystal's own lattice, with 4 × (O replaced by 2 F) on each face of the cell. What changes is the phase and its face."], "method": "Plane-wave PAW DFT in VASP 6.6.1, with static nuclei and a 600 eV cutoff, on a neutral periodic film of Zr12O16F16 with 14 Å of vacuum and a dipole correction. It was cut from the crystal's r²SCAN+rVV10 structure (indexed on a cell of 5.130, 5.234 and 5.291 Å at 90.0°, 99.1° and 90.0°), with a face of 7.328 × 7.442 Å at 115.0°. Energies are on a 1×2 k-mesh that is shifted off Γ. Levels are on a 2×2 one with Γ, which can miss a band's edge, and so are HSE06's energies, as differences from r²SCAN+rVV10's. One-shot HSE06 is HSE06's energy and levels on r²SCAN+rVV10's orbitals, without self-consistency. There is no vibrational energy, substrate or electrode. The learned potential PET-MAD, with an electrostatic term of ours, relaxed 699 arrangements of a face on 1 cut of the crystal, with the inside held, and then 41 whole films. It also relaxed 5 starts made from the forms that like films take at another thickness or strain, in a smaller cell or in a like compound. This film comes from such a start. With steps from PET-MAD, r²SCAN+rVV10 relaxed 7 structures, and this is the lowest that keeps the phase. The others ended +0.08, +0.21, +0.31, +0.41, +0.61 and +0.65 eV from it. No larger cell was searched, and no other phase unless this film or a like one fell into it. Every atom was free, with no symmetry. The other functionals' values are single points on that structure and on its crystal's. By our own marks, a film keeps its phase if at most a twentieth of its middle layers' bonds break, as few are new, and as vectors they lie within 0.42 Å of the crystal's on average. A bond that moves by over 1.2 Å counts as broken.", "known_errors": ["We have no measured energy for this sort of ending.", "The crystals' ionisation energies in HSE06, one-shot or self-consistent, against 9 from photoemission on oxides and GaN: 7% off on average (our mark is 10%), and 3 are too large in size; the changes between them are 71% off (mark 50%), and 24 of 27 go the right way. This missed our marks.", "A search with twice the effort, from another seed, found a lower form, by over 0.02 J/m², in 3 of 34 films with an ending or moved ions that keep their phase. The largest gain was 0.09 J/m², or 8% of their mean surface energy.", "The records give the forms so found, but a film with no such start may have missed as much.", "In PBEsol, Quantum ESPRESSO's energies for each area differ from VASP's by 1.1% on average, in 82 of our bare films.", "On average over the 319 of our bare ZrO2 films that had both, one-shot HSE06 differs from self-consistent HSE06 by 0.2% in the energy for each area, +0.05 eV (+0.6%) in the ionisation energy and +0.12 eV (+2.4%) in the gap."], "doubts": ["Some of these results are doubtful; see the notes after them."], "thickness_at_the_crystal's_density_nm": 0.85, "r²SCAN+rVV10_phase": "Of the 37 bonds that its middle has as cut, it has broken 1, and it has made 0 new. As vectors they lie 0.32 Å from the crystal's. The coordination there is 6.1. So it keeps its phase.", "energies": {"about": "The film's energy over that of its crystal and the gases, for the area of its two faces, so it's their mean. The cell takes up 16 HF and gives off 8 H2O, as free molecules at 0 K.", "surface_energy_J_per_m2": {"r²SCAN+rVV10": -0.902, "r²SCAN": -1.07, "PBEsol": -0.86, "LDA": -0.907, "one-shot HSE06": -0.979, "HSE06": -0.985}, "the_compound's_usual_phase": "monoclinic (P2₁/c)", "the_film's_energy_over_that_phase's_crystal_and_the_gases_meV_per_cation": {"r²SCAN+rVV10": -463.6, "r²SCAN": -550.1, "PBEsol": -442.0, "LDA": -466.3, "one-shot HSE06": -503.2, "HSE06": -506.2}, "coverage": "8.09 × (O replaced by 2 F) per nm²", "energy_of_the_change_from_the_bare_film_eV": {"for": "each (O replaced by 2 F)", "r²SCAN+rVV10": -1.883, "r²SCAN": -1.845, "PBEsol": -1.639, "LDA": -1.857, "one-shot HSE06": -1.701, "HSE06": -1.705, "methods_agree_on_the_sign": "yes"}}, "r²SCAN+rVV10_stress": {"about": "The film's stress beyond its crystal's, as the mean of its two faces. It's positive where a face would shrink, and x is along the cell's first axis.", "surface_stress_N_per_m": {"xx": 0.81, "yy": -0.43, "xy": -0.23}}, "levels_eV": {"the_top's_vacuum_over_the_bottom's": {"r²SCAN+rVV10": 0.81, "r²SCAN": 0.81, "PBEsol": 0.75, "LDA": 0.75, "HSE06": 0.88}, "about_the_edges": "Against the vacuum beside each face. The film's own edges are its last filled and first empty levels, wherever in the film they lie. The crystal's edges are those of the bulk, placed by the mean potential at the middle layers' cations, so they leave out surface states and confinement.", "the_film's_own_edges": {"r²SCAN+rVV10": {"top": {"ionisation_energy": 9.64, "electron_affinity": 4.79}, "bottom": {"ionisation_energy": 8.83, "electron_affinity": 3.98}, "gap": 4.86}, "one-shot HSE06": {"top": {"ionisation_energy": 10.41, "electron_affinity": 4.3}, "bottom": {"ionisation_energy": 9.6, "electron_affinity": 3.49}, "gap": 6.11}, "HSE06": {"top": {"ionisation_energy": 10.54, "electron_affinity": 4.53}, "bottom": {"ionisation_energy": 9.66, "electron_affinity": 3.65}, "gap": 6.01}}, "the_crystal's_edges": {"r²SCAN+rVV10": {"top": {"ionisation_energy": 9.4, "electron_affinity": 5.26}, "bottom": {"ionisation_energy": 8.59, "electron_affinity": 4.45}, "gap": 4.15}, "one-shot HSE06": {"top": {"ionisation_energy": 10.14, "electron_affinity": 4.82}, "bottom": {"ionisation_energy": 9.33, "electron_affinity": 4.01}, "gap": 5.31}, "HSE06": {"top": {"ionisation_energy": 10.28, "electron_affinity": 5.06}, "bottom": {"ionisation_energy": 9.39, "electron_affinity": 4.18}, "gap": 5.22}}, "change_in_the_crystal's_ionisation_energy_from_the_bare_film_as_the_faces'_mean": {"r²SCAN+rVV10": 1.78, "one-shot HSE06": 1.78, "HSE06": 1.92, "methods_agree_on_the_sign": "yes"}}, "r²SCAN+rVV10_structure": {"about": "Coordinations are Hoppe's effective ones, with their weighted bond lengths. An anion's charge is Bader's, with its hydrogens'. A face's anions are those down to 1.2 Å under its outer layer of cations.", "space_group_within_0.05_A": "P1", "its_cut_leaves_two_like_faces": false, "the_crystal": {"coordination": 6.7, "bond_A": 2.143, "bader_charge_e": 2.67, "anions": ["4 O on 3 cations at 2.10 Å, -1.31 e", "4 O on 4 cations at 2.21 Å, -1.36 e"]}, "layers_of_cations_from_the_top": {"coordination": [6.2, 6.1, 6.0], "bond_A": [2.089, 2.108, 2.088], "bader_charge_e": [2.75, 2.7, 2.74]}, "each_face's_anions_and_any_foreign_ones_inside": {"top": ["3 F on 1 cation at 1.89 Å, -0.67 e", "4 F on 2 cations at 2.12 Å, -0.75 e", "1 F on 3 cations at 2.30 Å, -0.78 e", "2 O on 3 cations at 2.10 Å, -1.30 e", "1 O on 4 cations at 2.22 Å, -1.35 e"], "bottom": ["2 F on 1 cation at 1.89 Å, -0.66 e", "5 F on 2 cations at 2.17 Å, -0.76 e", "4 O on 3 cations at 2.09 Å, -1.31 e"], "inside": ["1 F on 3 cations at 2.32 Å, -0.80 e"]}, "cell_A": [[7.328, 0.0, 0.0], [-3.15, 6.743, 0.0], [0.0, 0.0, 25.6]], "fractional_positions": {"F": "0.1998 0.0300 0.7271; 0.2806 0.4372 0.6974; 0.5229 0.2714 0.6442; 0.9530 0.1673 0.6413; 0.4872 0.7850 0.6281; 0.1167 0.9047 0.6260; 0.0847 0.5482 0.6007; 0.7337 0.6282 0.5958; 0.2247 0.1555 0.4100; 0.4156 0.5258 0.3636; 0.6628 0.3527 0.3185; 0.5921 0.7862 0.2978; 0.9747 0.7710 0.2833; 0.8909 0.1602 0.2782; 0.4257 0.0085 0.2777; 0.2100 0.5327 0.2729", "Zr": "0.2301 0.1894 0.6674; 0.9891 0.2808 0.5622; 0.5469 0.3440 0.5607; 0.5789 0.8404 0.5580; 0.0305 0.7707 0.5548; 0.3572 0.9454 0.4507; 0.9024 0.0175 0.4485; 0.3976 0.4462 0.4471; 0.9490 0.4984 0.4415; 0.7366 0.6427 0.3436; 0.6999 0.0892 0.3333; 0.2327 0.7532 0.3131", "O": "0.2583 0.2678 0.5825; 0.6830 0.1512 0.5680; 0.8965 0.9643 0.5412; 0.3168 0.8564 0.5346; 0.8741 0.4888 0.5215; 0.5034 0.5704 0.5182; 0.4532 0.2232 0.4872; 0.0670 0.2911 0.4829; 0.6214 0.9316 0.4716; 0.0425 0.8284 0.4674; 0.2562 0.6315 0.4436; 0.6894 0.5435 0.4208; 0.8331 0.2372 0.4015; 0.8277 0.9154 0.3732; 0.4219 0.9308 0.3728; 0.0100 0.6368 0.3669"}}, "notes_on_the_results": {"doubts": ["It was cut through a plane of cations, which left at least one face grooved or stepped, with its outer plane only partly filled. Its layers here are equal groups of cations in order of their heights as cut, and one may span two planes. It's so thin that our marks say little about its phase.", "It lies on another cut of the crystal than the one that breaks the fewest bonds, on which it ended higher or left its phase. Like films may lie on either cut, and a difference between them can be mainly due to that.", "The bare film that its change counts from lies on another cut of the crystal, so that change includes rearranging the film from one cut to the other."]}, "run_times": ["a crystal's r²SCAN+rVV10 relaxation in VASP, with steps from PET-MAD, 10 runs (12 to 24 atoms): 274 to 1,537 s each on 16 vCPUs (AMD EPYC, Intel Xeon).", "a search of the faces with the learned potential PET-MAD, 5 runs (36 to 44 atoms): 148 to 292 s each on 16 vCPUs (AMD EPYC, Intel Xeon).", "a film's r²SCAN+rVV10 relaxation in VASP, with steps from PET-MAD, 8 runs (36 to 44 atoms): 448 to 2,145 s each on 16 vCPUs (AMD EPYC, Intel Xeon).", "relaxations with the learned potential PET-MAD, 4 runs (36 to 44 atoms): 21 to 38 s each on 8 vCPUs (AMD EPYC, Intel Xeon).", "a film's single points in VASP, in r²SCAN+rVV10, r²SCAN, PBEsol and the LDA, with Bader's charges by critic2, 2 runs (36 to 44 atoms): 745 to 1,260 s each on 16 vCPUs (AMD EPYC, Intel Xeon).", "a film's one-shot HSE06 single point in VASP, after one in r²SCAN+rVV10, 2 runs (36 to 44 atoms): 390 to 1,356 s each on 16 vCPUs (Intel Xeon).", "a film's HSE06 single point in VASP, after one in r²SCAN+rVV10, 2 runs (36 to 44 atoms): 3,298 to 4,789 s each on 32 vCPUs (AMD EPYC).", "a crystal's single points in VASP, in r²SCAN+rVV10, r²SCAN, PBEsol and the LDA, with Bader's charges by critic2 (12 atoms): 274 s on 8 vCPUs (AMD EPYC).", "a crystal's one-shot HSE06 single point in VASP, after one in r²SCAN+rVV10, 2 runs (12 atoms): 165 to 197 s each on 8 vCPUs (AMD EPYC, Intel Xeon).", "a crystal's HSE06 single point in VASP, after one in r²SCAN+rVV10, 2 runs (12 atoms): 995 to 1,148 s each on 32 vCPUs (AMD EPYC, Intel Xeon).", "a crystal's single points in VASP, in r²SCAN+rVV10, r²SCAN, PBEsol and the LDA, with Bader's charges by critic2 (12 atoms): 179 s on 16 vCPUs (AMD EPYC).", "a crystal's r²SCAN+rVV10 relaxation in VASP, with steps from PET-MAD, 2 runs (12 atoms): 330 to 446 s each on 8 vCPUs (Intel Xeon).", "a molecule's r²SCAN+rVV10 relaxation in VASP, and its single points in the other functionals, 2 runs (2 to 3 atoms): 457 to 496 s each on 16 vCPUs (AMD EPYC)."]}